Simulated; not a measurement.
{"formula": "CaAgInF6", "space_group": "P4_2nm", "property": "dielectric response", "method": {"name": "r²SCAN perturbation theory, at 0 K", "program": "dft", "known_error": "In our tests against measurements, in r²SCAN, electronic permittivities under 5, in transition metals' compounds, were typically 10% off (4 crystals), and static ones under 20 were 4% off (85, mostly measured at room temperature)."}, "notes": ["The indices and the reflectance, at normal incidence, hold well below the gap and above the vibrations, and the polarisability is by Clausius and Mossotti's relation. A single permittivity is a mean over directions, and the single index and the reflectance follow from the mean electronic permittivity. The principal indices are listed lowest first, and the birefringence is their spread.", "Tensors have x along a and y in the plane of a and b, and a Born tensor is that of the atom at its site's listed position, with a row for each direction of the field. An element's sites are numbered in the structure's order.", "The listed frequencies are harmonic, at Γ and transverse, with each degenerate set given once. Stability away from Γ wasn't calculated.", "The static permittivity is for a cell that keeps its shape, so it leaves out any part from a piezoelectric strain.", "The remaining notes are on the crystal's structure and ground state.", "r²SCAN puts Cu's and Ag's filled d levels too high, so such a compound's gap is typically 1 to 2 eV too narrow, and can close."], "caution": "Some of these results are doubtful; see the notes after them.", "values": {"static_permittivity": 6.47, "electronic_permittivity": 2.29, "ionic_permittivity": 4.18, "refractive_index": 1.51, "principal_refractive_indices": [1.503, 1.503, 1.532], "birefringence": 0.029, "reflectance_below_the_gap": 0.042, "electronic_polarisability_Å3_per_formula_unit": 10.2, "static_permittivity_tensor": [[6.96, 0, 0], [0, 6.96, 0], [0, 0, 5.47]], "electronic_permittivity_tensor": [[2.26, 0, 0], [0, 2.26, 0], [0, 0, 2.35]], "born_charges_e": [{"site": "Ag", "mean": 1.32, "tensor": [[1.28, -0.14, 0], [-0.14, 1.28, 0], [0, 0, 1.39]]}, {"site": "Ca", "mean": 2.42, "tensor": [[2.34, -0.14, 0], [-0.14, 2.34, 0], [0, 0, 2.57]]}, {"site": "In", "mean": 3.13, "tensor": [[3.06, -0.15, 0], [-0.15, 3.06, 0], [0, 0, 3.26]]}, {"site": "F1", "mean": -1.14, "tensor": [[-1.06, -0.36, 0.13], [-0.36, -1.06, 0.13], [0.07, 0.07, -1.3]]}, {"site": "F2", "mean": -1.15, "tensor": [[-1.1, -0.38, -0.11], [-0.38, -1.1, -0.11], [-0.12, -0.12, -1.26]]}, {"site": "F3", "mean": -1.14, "tensor": [[-1.18, -0.48, 0.05], [-0.48, -1.18, 0.05], [0.03, 0.03, -1.06]]}], "infrared_active_frequencies_cm-1": [38, 51, 93, 111, 121, 139, 155, 177, 197, 226, 238, 254, 269, 277, 282, 329, 363, 379, 431, 445, 448, 508], "permittivity_that_each_adds": [0.0, 0.1, 1.11, 0.13, 0.12, 0.05, 0.74, 0.0, 0.09, 0.01, 0.01, 0.53, 0.3, 0.07, 0.13, 0.22, 0.01, 0.01, 0.24, 0.23, 0.08, 0.01], "other_optical_frequencies_cm-1": [15, 51, 73, 107, 129, 132, 190, 205, 212, 258, 310, 381, 388, 478, 527], "highest_polar_longitudinal_frequency_cm-1": 522}, "structure": {"cell": {"a": 5.205, "c": 10.516}, "sites": [["Ag", "2a", 0, 0, 0], ["Ca", "2a", 0, 0, 0.3303], ["In", "2a", 0, 0, 0.6659], ["F", "4c", 0.1777, 0.1777, 0.51], ["F", "4c", 0.1974, 0.1974, 0.8078], ["F", "4c", 0.2182, 0.2182, 0.179]], "relaxed_in": "r²SCAN", "starting_structure": "a calculated one from the Alexandria database"}, "ground_state": {"method": "r²SCAN", "program": "dft", "energy_above_hull_meV_per_atom": 37, "magnetic_order": "none"}, "notes_on_the_results": {"notes": ["Of the 4.18 that the ions add to the mean permittivity, 1.11 comes from the vibration at 93 cm⁻¹ (kinetic energy 57% Ag and 32% F), 0.74 from that at 155 cm⁻¹ (55% F, 18% In, 14% Ca and 13% Ag) and 0.53 from that at 254 cm⁻¹ (83% F). The polar vibrations' mean frequency, weighted by what each adds and taken over inverse squares, is 142 cm⁻¹. That leaves out those under 93 cm⁻¹, which together add only 0.10.", "The lowest optical vibration's kinetic energy is 100% F, and the highest one's 90% F.", "The lowest frequency is too near zero to tell whether the crystal would distort, since for such a vibration a real one under 20 cm⁻¹ can't be told from an imaginary one."]}, "run_times": {"this_property": ["r²SCAN DFPT Γ-point phonons, permittivity and Born charges with their ground state (18 atoms, 75 k-points, further k-points of its own for the field's response): 1.8 min on 16 vCPUs (AMD EPYC)."]}}